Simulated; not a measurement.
{"formula": "AlO(OH)", "space_group": "Pnma", "property": "relaxed structure and ground state", "method": {"name": "revPBE+D3", "program": "dft", "in_general": "The crystal is relaxed with density functional theory in a plane-wave PAW code, using revPBE+D3, with spin. That is revPBE, a GGA functional, with the D3(BJ) correction for dispersion forces. DFT starts from a learned potential's guess (PET-MAD or PET-OMat) where that lies near the starting structure, and from the starting structure too where the guess goes far. A few collinear magnetic orders are tried wherever a moment survives, and the relaxation keeps the starting symmetry unless such an order lowers it. All this is at 0 K, for perfectly ordered crystals, without zero-point energy, spin–orbit coupling or a Hubbard U."}, "structure": {"cell": {"a": 9.45, "b": 2.851, "c": 4.379}, "sites": [["Al", "4c", 0.1429, 0.25, 0.0493], ["O", "4c", 0.3033, 0.25, 0.7979], ["O", "4c", 0.4453, 0.25, 0.3014], ["H", "4c", 0.408, 0.25, 0.0849]], "relaxed_in": "revPBE+D3", "starting_structure": "a measured one from the Crystallography Open Database", "before_relaxation": {"space_group": "Pnma", "cell": {"a": 9.425, "b": 2.845, "c": 4.401}, "sites": [["Al", "4c", 0.1446, 0.25, 0.0448], ["O", "4c", 0.3012, 0.25, 0.7877], ["O", "4c", 0.4465, 0.25, 0.303], ["H", "4c", 0.4124, 0.25, 0.0905]]}}, "values": {"volume_Å3_per_atom": 7.37, "density_g_per_cm3": 3.38, "formation_energy_eV_per_atom": -2.261, "band_gap_eV": 5.97, "least_direct_gap_eV": 5.97, "magnetic_order": "none"}, "measured": ["Measured at an unlisted temperature: a = 9.425 Å, b = 2.845 Å and c = 4.401 Å (Hill, Physics and Chemistry of Minerals, 1979; COD 9005758). The relaxed volume is the same. In the measured cell, the relaxed fractional coordinates put every atom within 0.05 Å of its measured place."], "notes_on_the_results": {"notes": ["Relaxed AlO(OH): space group Pnma, 16 atoms in the primitive cell, 7.37 Å³ per atom, 3.38 g/cm³", "Neighbours: Al has 6 O (2 at 1.86, 1 at 1.87 and 3 at 1.98 Å) [AlO₆ octahedron, angles 77 to 100°]. O1 has 1 H at 1.60 Å on another atom and 3 Al (2 at 1.86 and 1 at 1.87 Å). O2 has 1 H at 1.01 Å and 3 Al at 1.98 Å. H has 1 O at 1.01 Å, and faces 1 O at 1.60 Å (O–H···O 162°). The shortest Al–Al distance is 2.85 Å.", "Formation energy: −2.261 eV per atom, from fcc Al (space group Fm-3m), O₂ molecules and H₂ molecules.", "Magnetism: no moments survive from a start with parallel spins.", "Band gap (revPBE+D3): 5.97 eV, direct, at Γ."]}, "run_times": {"this_calculation": ["revPBE+D3 single point, 2 runs (16 atoms): 5 s (80 k-points, spin-polarised) and 6 s (324 k-points) on 4 vCPUs (AMD EPYC).", "revPBE+D3 relaxation (16 atoms, 80 k-points, 8 steps): 6 s on 4 vCPUs (AMD EPYC).", "revPBE+D3 single point with band energies, 3 runs (16 atoms, 80 k-points): from 3 s (bands at 4 k-points) to 6 s (bands at 118 k-points) on 4 vCPUs (AMD EPYC), summing to 12 s.", "s-dftd3, D3 dispersion energies at several volumes (16 atoms): 1 s on 4 vCPUs (Intel Xeon).", "Together these used 2.0 vCPU-minutes."]}}